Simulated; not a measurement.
{"formula": "Ga4SbAs3", "space_group": "P-43m", "property": "spin–orbit splittings at the band edges", "method": {"name": "r²SCAN with spin–orbit coupling", "program": "dft", "known_error": "In our tests on 11 semiconductors with no atom heavier than tellurium, r²SCAN's split-off energies were typically 5% under the measured ones (in Carrier and Wei, arXiv:cond-mat/0403409), while its gaps are usually too narrow, and its spin splittings have had only one test against measurement (Sakano et al., arXiv:1205.3005)."}, "notes": ["The bands, and so the gap, were made self-consistent with spin–orbit coupling, with no atom moved.", "The remaining notes are on the crystal's structure and ground state.", "The ground state's two gaps alone don't show whether spin–orbit coupling has inverted the bands.", "With spin–orbit coupling a gap in r²SCAN+rVV10 is usually too narrow, unless the bands are inverted, so it needn't be nearer the real one than the gap without."], "caution": "The crystal's structure or ground state is in some doubt; see the notes after the results.", "values": {"r²SCAN_gap_without_the_coupling_eV": 0.49, "r²SCAN_gap_with_the_coupling_eV": 0.35, "valence_top_at": "Γ", "conduction_bottom_at": "Γ", "valence_split_off_energy_eV": 0.45, "valence_spin_splitting_meV": 0, "conduction_spin_splitting_meV": 0, "conduction_spin_splitting_coefficient_α_eV_Å": "under 0.05"}, "measured": ["Measured on GaAs0.75Sb0.25 (alloy, F-43m): band gap 1.08 eV (film, 300 K, photoemission)."], "structure": {"cell": {"a": 5.764}, "sites": [["Ga", "4e", 0.2584, 0.2584, 0.2584], ["Sb", "1a", 0, 0, 0], ["As", "3c", 0, 0.5, 0.5]], "relaxed_in": "r²SCAN+rVV10", "starting_structure": "an ordered model of a disordered alloy, made by putting other elements into a structure from the Materials Project or the Crystallography Open Database and relaxing it with the learned potential PET-OMat"}, "ground_state": {"method": "r²SCAN+rVV10", "program": "dft", "energy_above_hull_meV_per_atom": 29, "magnetic_order": "none"}, "notes_on_the_results": {"notes": ["Without the coupling, the valence edge at Γ is a threefold level. With it, the edge there is fourfold, counting spins, and a twofold level lies 446 meV lower, which is the split-off energy.", "Without the coupling, the conduction edge isn't a threefold level that lies clear of the other bands, so it gets no split-off energy.", "Spins at the valence edge: the band's two branches lie within 1 meV of each other. At Γ the level is fourfold, or nearly, so no one linear coefficient describes it.", "Spins at the conduction edge: the band's two branches lie within 1 meV of each other. Near Γ they have no splitting that is linear in k, or one with a coefficient under 0.05 eV Å.", "The remaining notes are on the crystal's structure and ground state.", "In r²SCAN+rVV10, a gap as narrow as this crystal's is often half the real one, or less."]}, "run_times": {"this_property": ["r²SCAN single point, 2 runs (8 atoms): 6 s (54 k-points) and 8 s (256 k-points) on 4 vCPUs (AMD EPYC).", "r²SCAN single point with band energies, 2 runs (8 atoms, 128 k-points): 7 s (bands at 2 k-points) and 14 s (bands at 48 k-points) on 4 vCPUs (AMD EPYC).", "r²SCAN+SOC single point with band energies (8 atoms, 5×5×5 k-mesh, with a search for the band edges over many further k-points): 14 s on 16 vCPUs (AMD EPYC).", "Together these used 6.1 vCPU-minutes."]}}